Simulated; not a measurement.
{"formula": "YRuZn2", "space_group": "P2_1/m", "property": "optical response and colour of a metal", "method": {"name": "r²SCAN", "program": "dft", "known_error": "In our tests on 21 metals, its reflectance near 633 nm missed the measured one by 4 percentage points in the median, but by 19 to 28 in copper, TiN and AuAl₂, and in an earlier test by 38 in VN."}, "notes": ["The spectrum is that of independent particles, without local fields or spin–orbit coupling. The free electrons' damping isn't calculated, but taken as 0.1 eV. The transitions between bands are smeared by 0.1 eV, and their lifetimes, which would smooth peaks and dips, are left out.", "A reflectance is a flat surface's at normal incidence, and the colour is that of its mirror reflection in daylight. They and ε are means over polarisations. The film is free-standing and has that mean ε, and the sunlight is AM1.5G. The sphere is far smaller than the wavelength, and a value for a range is a mean over photon energy.", "The lowest plasmon is taken as the first energy at which ε₁ rises through zero with an ε₂ under 2, or under 5 if that zero is sharp. The strongest peak of energy loss can lie far higher. Over 8 eV ε₁ often grazes zero, so the plasmon can be many eV wide, and another zero could have counted. Its energy hasn't been tested against measurement."], "structure": {"cell": {"a": 4.441, "b": 6.519, "c": 5.149, "beta": 109.16}, "sites": [["Y", "2e", 0.057, 0.25, 0.1556], ["Ru", "2e", 0.8607, 0.25, 0.6005], ["Zn", "4f", 0.4041, 0.0563, 0.7236]], "relaxed_in": "r²SCAN", "starting_structure": "a calculated one from the Alexandria database"}, "values": {"unscreened_plasma_energy_of_free_electrons_eV": 3.44, "least_unscreened_plasma_energy_over_polarisations_eV": 2.56, "polarisation_of_plasmon_and_onset": "in the direction in which the crystal conducts best", "lowest_plasmon_eV": 14.15, "interband_onset_eV": null, "reflectance_percent": {"450 nm": 54, "550 nm": 59, "633 nm": 61, "650 nm": 61}, "permittivity_at_633_nm": {"ε1": -4.7, "ε2": 20}, "interband_ε2": {"0.5 eV": 87, "0.75 eV": 62, "1 eV": 42, "1.25 eV": 31, "1.5 eV": 27, "2 eV": 19, "3 eV": 13, "5 eV": 6.3}, "plasmonic_quality_−ε1/ε2_at_633_nm": 0.24, "colour_CIELAB": {"L*": 81, "a*": 0, "b*": 5, "C*": 5}, "sunlight_absorbed_by_an_opaque_piece_percent": 38, "daylight_through_a_10_nm_film_percent": 25, "width_of_hyperbolic_range_eV": 0.0, "absorption_of_a_small_sphere_in_water_um2_per_um3": {"400 to 700 nm": 18, "700 to 1350 nm": 4.5}, "mean_interband_ε2_from_800_to_2500_nm": 48}, "ground_state": {"method": "r²SCAN", "program": "dft", "energy_above_hull_meV_per_atom": 63, "magnetic_order": "none"}, "notes_on_the_results": {"notes": ["The free electrons' plasma energy is 3.44 eV (4.1 at 7° from a, 3.5 along b and 2.6 nearly perpendicular to the ab plane). The plasmon is given for light polarised in the direction in which the crystal conducts best. That polarisation's ε₁ first rises through zero at 5.49 eV, but with an ε₂ of 5.4 that is too damped to count as a plasmon. The lowest zero that is sharp, or has little loss, is the plasmon at 14.15 eV.", "For light polarised in the direction in which the crystal conducts best, the ε₂ of the transitions between bands is already over 1 at 0.3 eV, the lowest energy that is looked at, so no onset is given. A clear window, in which it stays under 1 just above the plasmon, is looked for only where the plasmon lies under 5 eV.", "At 633 nm, by axis, ε is −13 + 20i at 6° from a, −8.2 + 16i along b and 7.3 + 23i nearly perpendicular to the ab plane. Depending on the polarisation, the reflectance runs from 53 to 68%, a contrast of 15 points.", "The absorption of a small sphere of it in water has no strong, clear peak between 0.5 and 5 eV, but rises to 73 μm² per μm³ by 5 eV. The sphere's plasmon needs ε₁ near −3.5 and a small ε₂.", "From 1.02 eV to 2.71 eV, ε₁ is negative for one polarisation and positive for another, and that is the widest of several such stretches. But to count as hyperbolic it has to be larger in size than ε₂ in both, and no such range is 0.05 eV wide. Within that stretch it comes nearest at 1.48 eV, where ε is −13 + 26i along b and 10 + 25i nearly perpendicular to the ab plane."]}, "run_times": {"this_property": ["r²SCAN single point with independent-particle optics (8 atoms, 450 k-points, 114 bands, k·p interpolation between the k-points): 90 s on 4 vCPUs (AMD EPYC)."]}}